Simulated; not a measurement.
{"formula": "ScAsSe", "space_group": "Pnma", "property": "relaxed structure and formation energy", "method": {"name": "r²SCAN", "program": "dft", "known_error": "On compounds other than oxides and halides in our tests, it missed measured formation enthalpies by 0.06 eV per atom and volumes by 1.6% on average. Its competing phases and elements may have used any of our builds. Put on one zero, their energies agreed within 0.13 meV per atom in nine of ten, but about one magnetic run in fifty ended in another state."}, "notes": ["A learned potential took the relaxation's first steps, and DFT finished it. No distortion of lower symmetry was looked for, except any that an order of spins or orbitals brings, so the crystal may be unstable against one.", "The hull is built from a list of measured and predicted phases of these elements, in the same method. Most of those were relaxed by a learned potential and then loosely by DFT, which in a few left the potential's cell as it was.", "In our tests the cohesive energies of 22 transition metals missed by 0.4 eV per atom on average, and a compound carries its elements' errors in proportion.", "The formation energy is relative to hcp Sc (ferromagnetic in r²SCAN, unlike the real metal; the moments lower that metal by about 40 meV per Sc atom), black As (not its usual form) and trigonal Se."], "caution": "Some of these results are doubtful; see the notes after them.", "values": {"formation_energy_eV_per_atom": -1.361, "energy_above_hull_meV_per_atom": 87, "cohesive_energy_eV_per_atom": 4.5, "band_gap_eV": 0.19, "gap_is_direct": false, "least_direct_gap_eV": 0.76, "density_g_per_cm3": 5.56, "volume_Å3_per_atom": 19.8, "magnetic_order": "none", "dimensions_of_bonding": 3, "is_polar": false, "nearest_neighbours_Å": {"As–As": 2.49, "Sc–Se": 2.79}, "neighbours": {"Sc": "5 Se (2 at 2.79, 2 at 2.87 and 1 at 3.10 Å) and 4 As (1 at 2.84 and 3 at 2.90 Å)", "As": "2 As at 2.49 Å (96° apart), 4 Sc (1 at 2.84 and 3 at 2.90 Å) and 2 Se at 3.06 Å", "Se": "5 Sc (2 at 2.79, 2 at 2.87 and 1 at 3.10 Å) and 2 As at 3.06 Å"}, "shortest_distances_of_other_pairs_Å": {"Sc–Sc": 3.72}, "lowest_mixture_of_other_formulas": [{"formula": "Sc2Se3", "space_group": "Fddd", "share_of_atoms": 0.556, "formation_energy_eV_per_atom": -1.97, "structure_is_from": "the Materials Project"}, {"formula": "ScAs", "space_group": "Fm-3m", "share_of_atoms": 0.222, "formation_energy_eV_per_atom": -1.593, "structure_is_from": "the Materials Project"}, {"formula": "As", "share_of_atoms": 0.222}], "energy_above_that_mixture_meV_per_atom": 87}, "structure": {"cell": {"a": 6.941, "b": 3.717, "c": 9.21}, "sites": [["Sc", "4c", 0.2229, 0.25, 0.164], ["As", "4c", 0.1069, 0.25, 0.4592], ["Se", "4c", 0.076, 0.25, 0.8462]], "relaxed_in": "r²SCAN", "before_relaxation": {"source": "a calculated one from the Alexandria database", "space_group": "Pnma", "cell": {"a": 6.955, "b": 3.738, "c": 9.216}, "sites": [["Sc", "4c", 0.2233, 0.25, 0.1627], ["As", "4c", 0.1092, 0.25, 0.4582], ["Se", "4c", 0.0777, 0.25, 0.8469]]}}, "notes_on_the_results": {"notes": ["With a gap as narrow as this crystal's, r²SCAN can put the wrong valley lowest, as it does in Ge.", "Through its 4 As and 5 Se, Sc shares faces with 4 Sc, edges with 8 Sc, and corners with 4 Sc.", "Another structure of this formula, one built by analogy in space group P4/nmm, lies 24 meV per atom below the crystal. That structure has a formation energy of −1.385 eV per atom and 19.5 Å³ per atom, and is listed with 6 atoms in its primitive cell. On its own mesh of k-points, that structure's gap is zero in r²SCAN.", "No moments survive from a start with parallel spins.", "The band gap is indirect, from a point near k = (0.34, 0, 0) to Γ. The least direct gap lies at a point near k = (0.23, 0, 0.07). Here k is in the reciprocal axes of the conventional cell.", "In r²SCAN, a gap as narrow as this crystal's is often half the real one, or less."]}, "run_times": {"relaxation_and_ground_state": ["The learned potential PET-MAD, first guess at the structure, which DFT may not use (12 atoms): 16 s on 4 vCPUs (Intel Xeon).", "r²SCAN single point, 5 runs (12 atoms): from 9 s (60 k-points, light settings) to 19 s (168 k-points) on 4 vCPUs (AMD EPYC), summing to 77 s.", "r²SCAN relaxation (12 atoms, 96 k-points, 7 steps): 18 s on 16 vCPUs (AMD EPYC).", "r²SCAN single point with band energies (12 atoms, 108 k-points, bands at 127 k-points): 13 s on 16 vCPUs (AMD EPYC).", "r²SCAN single point with band energies, 2 runs (12 atoms, 108 k-points): 15 s (bands at 13 k-points) and 23 s (bands at 49 k-points) on 4 vCPUs (AMD EPYC).", "Together these used 17 vCPU-minutes."]}}